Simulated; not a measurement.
{"formula": "RbF", "space_group": "Fm-3m", "property": "an insulator's quasiparticle gap, as photoemission measures it", "method": {"name": "G₀W₀, starting from the crystal as relaxed in r²SCAN", "program": "dft", "settings": {"start": "PBE"}, "as_run": ["G₀W₀ from PBE, by the DFT code, on the structure that r²SCAN relaxed in the DFT code, with the screening's full dependence on frequency and without spin–orbit coupling or phonons."], "by_quantity": ["band gap, least direct gap: G₀W₀ from PBE"], "in_general": "One step of many-body perturbation theory corrects a starting functional's band edges for screened exchange and correlation. Excitons, phonons and spin–orbit coupling, which usually lower absorption edges, are left out. Started from r²SCAN it averaged 0.1 eV above 24 simple solids' measured gaps, and started from HSE06 0.3, scattering by 0.2. From r²SCAN, shallow filled d levels left gaps too narrow, by 1.4 eV in CuCl and 0.5 in ZnO, probably partly because our basis is incomplete. The DFT code calculates the quasiparticle levels. Our own scripts extrapolate them in plane waves and k-points, interpolate the corrections onto the crystal's denser bands, and for heavy atoms may estimate spin–orbit coupling from its effect in r²SCAN.", "caveats": ["One step of GW depends on its start. From PBE it usually leaves gaps too narrow, most with shallow filled d levels, or where it more than doubles PBE's gap."]}, "notes": ["G₀W₀ from PBE, by the DFT code, on the structure that r²SCAN relaxed in the DFT code, with the screening's full dependence on frequency and without spin–orbit coupling or phonons."], "values": {"band_gap_by_G₀W₀_from_PBE_in_eV": 9.58, "least_direct_gap_by_G₀W₀_from_PBE_in_eV": 9.69, "excess_of_the_least_direct_gap_over_the_band_gap_by_G₀W₀_from_PBE_in_eV": 0.11}, "structure": {"cell": {"a": 5.636}, "sites": [["Rb", "4a", 0, 0, 0], ["F", "4b", 0.5, 0.5, 0.5]], "relaxed_in": "r²SCAN", "starting_structure": "a measured one from the Crystallography Open Database"}, "notes_on_the_results": {"notes": ["Band gap by G₀W₀: 9.58 eV, indirect, from X to Γ. The least direct gap is 9.69 eV, at Γ.", "In PBE, G₀W₀'s two edge states lie 5.73 eV apart. With bare exact exchange in place of PBE's exchange and correlation they would lie 17.1 eV apart, so screening takes back 7.6 eV. The quasiparticles' weights Z are 0.79 at the top and 0.89 at the bottom.", "Convergence: 128 k-points, with the screening and the empty bands cut off at 100 eV, give an unconverged 8.84 eV. Extrapolating the mesh, from 64 and 128 points, changes that by −0.01 eV. Extrapolating the basis, by runs with harder PAW files and cutoffs of up to 600 eV on a coarser mesh, changes it by +0.75 eV. The numerical error is about ±0.08 eV, mostly from the basis.", "Spin–orbit coupling changes r²SCAN's gap by under 0.02 eV."], "on_the_method": {"caveats": ["The numerical error is about ±0.08 eV, mostly from the basis."], "uncertainty_of_the_calculation": {"band gap": "0.08 eV"}}}, "run_times": {"this_calculation": ["G₀W₀@PBE quasiparticle energies with their ground state, 6 runs (2 atoms): from 2 s (2×2×2 k-mesh, 110 bands, 100 eV screening cutoff) to 4.6 min (2×2×2 k-mesh, 1,502 bands, 600 eV screening cutoff) on 4 vCPUs (AMD EPYC), summing to 6.4 min.", "r²SCAN single point with band energies (2 atoms, 6×6×6 k-mesh, bands at 9 k-points): 1 s on 4 vCPUs (Intel Xeon).", "r²SCAN+SOC single point with band energies (2 atoms, 6×6×6 k-mesh, with a search for the band edges over many further k-points): 5 s on 4 vCPUs (Intel Xeon).", "Together these used 26 vCPU-minutes."]}}